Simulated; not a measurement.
{"material": "amorphous Al₀.₇Pr₀.₃O₁.₅ on 4H-SiC", "family": "amorphous insulators on GaN and silicon carbide", "design": {"channel": "4H-SiC", "host": "Al", "guest": "Pr", "share": 0.3, "nitrogen": 0}, "what": "one periodic stack of amorphous Al₀.₇Pr₀.₃O₁.₅ and 4H-SiC(0001), with two interfaces", "formula": "Al28Pr12C120H24O72Si120", "method": "Quenched from the melt with the learned potential PET-MAD, and partly relaxed in r²SCAN (our DFT code) with the channel's inner planes held. The barriers use this stack's line-up, HSE06 edges for the channel, and dielectric-dependent PBE0 edges for the vibrating glass. The channel is two mirrored halves, whose backs are capped with hydrogen and face each other across a gap.", "check_against_measurements": {"summary": "Barriers for holes were compared with 18 photoemission values from three groups, mostly of simple oxides on GaN. A change of insulator within one group's values was 0.63 eV off, against 1.03 eV for predicting no change, but among the metal oxides alone it was hardly better than predicting no change. Barriers for electrons failed the same check (1.6 eV off, no better than no change), and oxynitrides, the interface's own dipole and the other properties are unchecked.", "properties": {"barrier for holes": {"bar": "missed, with an error in a change of 0.63 eV, where 0.5 was allowed and predicting no change gives 1.03", "least_change_taken_as_resolved": "0.65 eV"}}, "failed": {"barrier for electrons": "an error in a change of 1.63 eV, against a bar of 0.50 and 1.60 for predicting no change"}}, "known_limit": "Against 12 measured cases on GaN and SiC, ten of this method's conduction edges were within about 0.8 eV, as often high as low. MgO's was about 3 eV too low, and that of an oxide of Al and Ti 1.5 eV too high. So a change in the barrier for electrons between insulators was no better than predicting none. Where our DFT code holds a lanthanide's 4f shell in the core, it uses pslibrary's PAW files with an added f projector. That projector was set by agreement with VASP, so a repeat in VASP isn't wholly independent.", "caveats": ["The learned potential treated Pr as La. DFT has Pr with its 4f shell in the core, so the edges leave out any 4f levels.", "By our own rule, a cell is partly crystallised if its cations' strongest Bragg peak is over half a perfect crystal's. Glassy ones have 0.15 to 0.4 of it, and some lie between.", "The hybrid's gaps of these glasses can miss those of real films by about 2 eV either way. Silica's is 9.9 eV against a measured 8.9 (Afanas'ev and Stesmans, 2000), and MgO's barriers on GaN are 2.3 eV for holes and 0.1 for electrons, against a measured 1.2 and 2.8 (Supardan and colleagues, 2019)."], "against_photoemission": "This very pair wasn't compared. In the check's Al₂O₃ on 4H-SiC, the insulator's conduction edge over the channel's valence edge is 0.82 eV below one group's measured value, and the barrier for holes is 0.71 eV above one group's measured value. This design may miss by another amount.", "quench_ps": 13.8, "partly_crystallised": false, "strongest_bragg_peak_of_the_cations": 0.298, "barriers_ev": {"electrons": 0.367, "holes": 2.892}, "r2scan_gap_at_one_k_point_ev": 2.596, "largest_force_left_ev_angstrom": 0.055, "structure_from_learned_potential": {"lattice_angstrom": [[9.228, 5.328, 0.0], [-9.228, 5.328, 0.0], [0.0, 0.0, 44.691]], "sites_fractional": [["Si", 0.9939, 0.4974, 0.612], ["Si", 0.1678, 0.8392, 0.6124], ["Si", 0.9965, 0.0001, 0.614], ["Si", 0.1653, 0.3352, 0.6121], ["Si", 0.3332, 0.6687, 0.6148], ["Si", 0.3327, 0.1729, 0.612], ["Si", 0.5021, 0.5028, 0.6142], ["Si", 0.665, 0.8379, 0.6139], ["Si", 0.4961, 0.0028, 0.6112], ["Si", 0.6677, 0.3354, 0.6141], ["Si", 0.8307, 0.665, 0.6144], ["Si", 0.8359, 0.1692, 0.6148], ["C", 0.1655, 0.6678, 0.6006], ["C", 0.332, 0.0042, 0.5978], ["C", 0.1636, 0.1671, 0.5989], ["C", 0.335, 0.5038, 0.5999], ["C", 0.4968, 0.8347, 0.5991], ["C", 0.5023, 0.3371, 0.5993], ["C", 0.667, 0.6708, 0.6001], ["C", 0.8319, 0.0028, 0.5996], ["C", 0.6681, 0.1683, 0.6004], ["C", 0.8304, 0.5006, 0.5983], ["C", 0.9981, 0.8334, 0.6001], ["C", 0.9976, 0.3333, 0.5986], ["Si", 0.1667, 0.6668, 0.5573], ["Si", 0.3329, 0.0006, 0.5562], ["Si", 0.1658, 0.1664, 0.5569], ["Si", 0.3341, 0.5011, 0.5573], ["Si", 0.4992, 0.833, 0.5569], ["Si", 0.5009, 0.3345, 0.557], ["Si", 0.6668, 0.6674, 0.5575], ["Si", 0.8331, 0.0008, 0.5572], ["Si", 0.6675, 0.1673, 0.5572], ["Si", 0.8323, 0.5001, 0.5567], ["Si", 0.9993, 0.8331, 0.5573], ["Si", 0.999, 0.3326, 0.5567], ["C", 0.1667, 0.5, 0.5429], ["C", 0.3333, 0.8333, 0.5429], ["C", 0.1667, 1.0, 0.5429], ["C", 0.3333, 0.3333, 0.5429], ["C", 0.5, 0.6667, 0.5429], ["C", 0.5, 0.1667, 0.5429], ["C", 0.6667, 0.5, 0.5429], ["C", 0.8333, 0.8333, 0.5429], ["C", 0.6667, 1.0, 0.5429], ["C", 0.8333, 0.3333, 0.5429], ["C", 0.0, 0.6667, 0.5429], ["C", 0.0, 0.1667, 0.5429], ["Si", 0.1667, 0.5, 0.5005], ["Si", 0.3333, 0.8333, 0.5005], ["Si", 0.1667, 1.0, 0.5005], ["Si", 0.3333, 0.3333, 0.5005], ["Si", 0.5, 0.6667, 0.5005], ["Si", 0.5, 0.1667, 0.5005], ["Si", 0.6667, 0.5, 0.5005], ["Si", 0.8333, 0.8333, 0.5005], ["Si", 0.6667, 1.0, 0.5005], ["Si", 0.8333, 0.3333, 0.5005], ["Si", 0.0, 0.6667, 0.5005], ["Si", 0.0, 0.1667, 0.5005], ["C", 0.1667, 0.6667, 0.4864], ["C", 0.3333, 0.0, 0.4864], ["C", 0.1667, 0.1667, 0.4864], ["C", 0.3333, 0.5, 0.4864], ["C", 0.5, 0.8333, 0.4864], ["C", 0.5, 0.3333, 0.4864], ["C", 0.6667, 0.6667, 0.4864], ["C", 0.8333, 0.0, 0.4864], ["C", 0.6667, 0.1667, 0.4864], ["C", 0.8333, 0.5, 0.4864], ["C", 0.0, 0.8333, 0.4864], ["C", 0.0, 0.3333, 0.4864], ["Si", 0.1667, 0.6667, 0.4442], ["Si", 0.3333, 0.0, 0.4442], ["Si", 0.1667, 0.1667, 0.4442], ["Si", 0.3333, 0.5, 0.4442], ["Si", 0.5, 0.8333, 0.4442], ["Si", 0.5, 0.3333, 0.4442], ["Si", 0.6667, 0.6667, 0.4442], ["Si", 0.8333, 0.0, 0.4442], ["Si", 0.6667, 0.1667, 0.4442], ["Si", 0.8333, 0.5, 0.4442], ["Si", 0.0, 0.8333, 0.4442], ["Si", 0.0, 0.3333, 0.4442], ["C", 1.0, 0.5, 0.4302], ["C", 0.1667, 0.8333, 0.4302], ["C", 0.0, 0.0, 0.4302], ["C", 0.1667, 0.3333, 0.4302], ["C", 0.3333, 0.6667, 0.4302], ["C", 0.3333, 0.1667, 0.4302], ["C", 0.5, 0.5, 0.4302], ["C", 0.6667, 0.8333, 0.4302], ["C", 0.5, 1.0, 0.4302], ["C", 0.6667, 0.3333, 0.4302], ["C", 0.8333, 0.6667, 0.4302], ["C", 0.8333, 0.1667, 0.4302], ["Si", 1.0, 0.5, 0.3878], ["Si", 0.1667, 0.8333, 0.3878], ["Si", 0.0, 0.0, 0.3878], ["Si", 0.1667, 0.3333, 0.3878], ["Si", 0.3333, 0.6667, 0.3878], ["Si", 0.3333, 0.1667, 0.3878], ["Si", 0.5, 0.5, 0.3878], ["Si", 0.6667, 0.8333, 0.3878], ["Si", 0.5, 1.0, 0.3878], ["Si", 0.6667, 0.3333, 0.3878], ["Si", 0.8333, 0.6667, 0.3878], ["Si", 0.8333, 0.1667, 0.3878], ["C", 0.1667, 0.6667, 0.3737], ["C", 0.3333, 0.0, 0.3737], ["C", 0.1667, 0.1667, 0.3737], ["C", 0.3333, 0.5, 0.3737], ["C", 0.5, 0.8333, 0.3737], ["C", 0.5, 0.3333, 0.3737], ["C", 0.6667, 0.6667, 0.3737], ["C", 0.8333, 0.0, 0.3737], ["C", 0.6667, 0.1667, 0.3737], ["C", 0.8333, 0.5, 0.3737], ["C", 0.0, 0.8333, 0.3737], ["C", 0.0, 0.3333, 0.3737], ["H", 0.1667, 0.6667, 0.3498], ["H", 0.3333, 0.0, 0.3498], ["H", 0.1667, 0.1667, 0.3498], ["H", 0.3333, 0.5, 0.3498], ["H", 0.5, 0.8333, 0.3498], ["H", 0.5, 0.3333, 0.3498], ["H", 0.6667, 0.6667, 0.3498], ["H", 0.8333, 0.0, 0.3498], ["H", 0.6667, 0.1667, 0.3498], ["H", 0.8333, 0.5, 0.3498], ["H", 0.0, 0.8333, 0.3498], ["H", 0.0, 0.3333, 0.3498], ["Si", 0.0047, 0.5047, 0.002], ["Si", 0.1749, 0.8392, 0.0027], ["Si", 0.0016, 0.9988, 0.9967], ["Si", 0.171, 0.3325, 0.9984], ["Si", 0.331, 0.6639, 0.9993], ["Si", 0.3344, 0.1683, 0.0008], ["Si", 0.5056, 0.5048, 0.9998], ["Si", 0.6635, 0.8383, 0.9989], ["Si", 0.506, 0.0095, 0.002], ["Si", 0.6698, 0.3339, 0.001], ["Si", 0.8367, 0.67, 0.002], ["Si", 0.8378, 0.1746, 0.9982], ["C", 0.17, 0.6694, 0.0155], ["C", 0.3375, 0.0057, 0.0153], ["C", 0.1659, 0.1648, 0.0131], ["C", 0.3365, 0.5001, 0.0132], ["C", 0.4976, 0.8349, 0.0137], ["C", 0.5032, 0.3358, 0.014], ["C", 0.6696, 0.6726, 0.0135], ["C", 0.8358, 0.0039, 0.0115], ["C", 0.6741, 0.1725, 0.0151], ["C", 0.8344, 0.5011, 0.0145], ["C", 0.0036, 0.8366, 0.0144], ["C", 0.0055, 0.3367, 0.0133], ["Si", 0.1675, 0.667, 0.0571], ["Si", 0.3338, 0.001, 0.0571], ["Si", 0.1658, 0.1659, 0.0558], ["Si", 0.3337, 0.4998, 0.0559], ["Si", 0.4994, 0.8332, 0.0561], ["Si", 0.5004, 0.3337, 0.0565], ["Si", 0.6669, 0.668, 0.0562], ["Si", 0.8341, 0.001, 0.0552], ["Si", 0.6685, 0.1678, 0.0569], ["Si", 0.8332, 0.4998, 0.0569], ["Si", 0.0005, 0.8346, 0.0566], ["Si", 0.0011, 0.3335, 0.056], ["C", 0.1667, 0.5, 0.0703], ["C", 0.3333, 0.8333, 0.0703], ["C", 0.1667, 1.0, 0.0703], ["C", 0.3333, 0.3333, 0.0703], ["C", 0.5, 0.6667, 0.0703], ["C", 0.5, 0.1667, 0.0703], ["C", 0.6667, 0.5, 0.0703], ["C", 0.8333, 0.8333, 0.0703], ["C", 0.6667, 1.0, 0.0703], ["C", 0.8333, 0.3333, 0.0703], ["C", 0.0, 0.6667, 0.0703], ["C", 0.0, 0.1667, 0.0703], ["Si", 0.1667, 0.5, 0.1127], ["Si", 0.3333, 0.8333, 0.1127], ["Si", 0.1667, 1.0, 0.1127], ["Si", 0.3333, 0.3333, 0.1127], ["Si", 0.5, 0.6667, 0.1127], ["Si", 0.5, 0.1667, 0.1127], ["Si", 0.6667, 0.5, 0.1127], ["Si", 0.8333, 0.8333, 0.1127], ["Si", 0.6667, 1.0, 0.1127], ["Si", 0.8333, 0.3333, 0.1127], ["Si", 0.0, 0.6667, 0.1127], ["Si", 0.0, 0.1667, 0.1127], ["C", 0.1667, 0.6667, 0.1268], ["C", 0.3333, 0.0, 0.1268], ["C", 0.1667, 0.1667, 0.1268], ["C", 0.3333, 0.5, 0.1268], ["C", 0.5, 0.8333, 0.1268], ["C", 0.5, 0.3333, 0.1268], ["C", 0.6667, 0.6667, 0.1268], ["C", 0.8333, 0.0, 0.1268], ["C", 0.6667, 0.1667, 0.1268], ["C", 0.8333, 0.5, 0.1268], ["C", 0.0, 0.8333, 0.1268], ["C", 0.0, 0.3333, 0.1268], ["Si", 0.1667, 0.6667, 0.169], ["Si", 0.3333, 0.0, 0.169], ["Si", 0.1667, 0.1667, 0.169], ["Si", 0.3333, 0.5, 0.169], ["Si", 0.5, 0.8333, 0.169], ["Si", 0.5, 0.3333, 0.169], ["Si", 0.6667, 0.6667, 0.169], ["Si", 0.8333, 0.0, 0.169], ["Si", 0.6667, 0.1667, 0.169], ["Si", 0.8333, 0.5, 0.169], ["Si", 0.0, 0.8333, 0.169], ["Si", 0.0, 0.3333, 0.169], ["C", 1.0, 0.5, 0.183], ["C", 0.1667, 0.8333, 0.183], ["C", 0.0, 0.0, 0.183], ["C", 0.1667, 0.3333, 0.183], ["C", 0.3333, 0.6667, 0.183], ["C", 0.3333, 0.1667, 0.183], ["C", 0.5, 0.5, 0.183], ["C", 0.6667, 0.8333, 0.183], ["C", 0.5, 1.0, 0.183], ["C", 0.6667, 0.3333, 0.183], ["C", 0.8333, 0.6667, 0.183], ["C", 0.8333, 0.1667, 0.183], ["Si", 1.0, 0.5, 0.2254], ["Si", 0.1667, 0.8333, 0.2254], ["Si", 0.0, 0.0, 0.2254], ["Si", 0.1667, 0.3333, 0.2254], ["Si", 0.3333, 0.6667, 0.2254], ["Si", 0.3333, 0.1667, 0.2254], ["Si", 0.5, 0.5, 0.2254], ["Si", 0.6667, 0.8333, 0.2254], ["Si", 0.5, 1.0, 0.2254], ["Si", 0.6667, 0.3333, 0.2254], ["Si", 0.8333, 0.6667, 0.2254], ["Si", 0.8333, 0.1667, 0.2254], ["C", 0.1667, 0.6667, 0.2395], ["C", 0.3333, 0.0, 0.2395], ["C", 0.1667, 0.1667, 0.2395], ["C", 0.3333, 0.5, 0.2395], ["C", 0.5, 0.8333, 0.2395], ["C", 0.5, 0.3333, 0.2395], ["C", 0.6667, 0.6667, 0.2395], ["C", 0.8333, 0.0, 0.2395], ["C", 0.6667, 0.1667, 0.2395], ["C", 0.8333, 0.5, 0.2395], ["C", 0.0, 0.8333, 0.2395], ["C", 0.0, 0.3333, 0.2395], ["H", 0.1667, 0.6667, 0.2634], ["H", 0.3333, 0.0, 0.2634], ["H", 0.1667, 0.1667, 0.2634], ["H", 0.3333, 0.5, 0.2634], ["H", 0.5, 0.8333, 0.2634], ["H", 0.5, 0.3333, 0.2634], ["H", 0.6667, 0.6667, 0.2634], ["H", 0.8333, 0.0, 0.2634], ["H", 0.6667, 0.1667, 0.2634], ["H", 0.8333, 0.5, 0.2634], ["H", 0.0, 0.8333, 0.2634], ["H", 0.0, 0.3333, 0.2634], ["O", 0.0941, 0.0151, 0.7557], ["O", 0.3552, 0.6425, 0.8385], ["Al", 0.9534, 0.126, 0.8696], ["Al", 0.3319, 0.0235, 0.6653], ["O", 0.8559, 0.3887, 0.9134], ["Al", 0.1658, 0.7566, 0.8811], ["O", 0.7251, 0.5717, 0.9007], ["Pr", 0.2439, 0.3749, 0.8424], ["O", 0.6935, 0.3159, 0.8005], ["O", 0.0255, 0.1008, 0.8368], ["O", 0.4414, 0.5259, 0.882], ["Al", 0.0956, 0.1554, 0.7354], ["O", 0.7583, 0.8964, 0.7996], ["O", 0.6808, 0.3401, 0.6511], ["O", 0.4458, 0.7861, 0.7876], ["O", 0.1711, 0.3238, 0.9619], ["O", 0.1641, 0.3388, 0.648], ["O", 0.6024, 0.807, 0.7441], ["O", 0.466, 0.5333, 0.7641], ["Al", 0.015, 0.8318, 0.7572], ["O", 0.9885, 0.8069, 0.7972], ["O", 0.282, 0.1475, 0.8607], ["O", 0.1797, 0.8369, 0.9657], ["O", 0.9751, 0.4835, 0.6482], ["O", 0.2641, 0.6036, 0.7375], ["Al", 0.6754, 0.0335, 0.7199], ["O", 0.1026, 0.2589, 0.8906], ["Al", 0.9295, 0.0853, 0.6752], ["Al", 0.8749, 0.5459, 0.8963], ["Pr", 0.9186, 0.1886, 0.8012], ["O", 0.5931, 0.3741, 0.8553], ["O", 0.6783, 0.638, 0.7023], ["O", 0.8228, 0.6458, 0.6508], ["Al", 0.0204, 0.6888, 0.9528], ["O", 0.6588, 0.0671, 0.7637], ["O", 0.513, 0.2234, 0.7511], ["O", 0.806, 0.9747, 0.7065], ["Al", 0.4029, 0.2049, 0.72], ["Al", 0.8027, 0.7611, 0.7935], ["O", 0.646, 0.8351, 0.9624], ["O", 0.788, 0.1165, 0.8573], ["Pr", 0.9447, 0.5361, 0.8164], ["Al", 0.6016, 0.4024, 0.8167], ["O", 0.989, 0.6148, 0.8646], ["Al", 0.3161, 0.7582, 0.8166], ["Al", 0.7346, 0.2409, 0.9371], ["O", 0.771, 0.2198, 0.7099], ["O", 0.3476, 0.6851, 0.6526], ["Al", 0.5034, 0.337, 0.9496], ["Pr", 0.4592, 0.0976, 0.8632], ["Al", 0.6252, 0.8997, 0.7784], ["Pr", 0.1107, 0.4355, 0.9273], ["Pr", 0.2954, 0.427, 0.6867], ["Pr", 0.1959, 0.1074, 0.9176], ["Al", 0.6609, 0.5005, 0.6732], ["Al", 0.8399, 0.3432, 0.6745], ["Al", 0.4251, 0.6665, 0.7561], ["O", 0.0833, 0.1849, 0.6976], ["Al", 0.5523, 0.4486, 0.8863], ["O", 0.8072, 0.4815, 0.6961], ["Al", 0.5009, 0.853, 0.6657], ["O", 0.3131, 0.6503, 0.9629], ["O", 0.4743, 0.9934, 0.6486], ["O", 0.5542, 0.8338, 0.8894], ["O", 0.1782, 0.2796, 0.7927], ["O", 0.8557, 0.6728, 0.9651], ["O", 0.0344, 0.3856, 0.8304], ["O", 0.346, 0.1816, 0.9636], ["O", 0.0018, 0.9846, 0.9598], ["O", 0.6328, 0.099, 0.9108], ["O", 0.5198, 0.9151, 0.7015], ["Al", 0.7017, 0.0101, 0.8886], ["O", 0.5182, 0.0374, 0.9665], ["O", 0.7167, 0.5825, 0.8057], ["O", 0.0093, 0.5266, 0.9653], ["O", 0.2745, 0.9353, 0.9009], ["O", 0.8485, 0.1804, 0.6533], ["O", 0.8573, 0.992, 0.898], ["O", 0.0276, 0.4346, 0.6991], ["O", 0.6592, 0.3274, 0.9623], ["O", 0.4349, 0.046, 0.8082], ["O", 0.0688, 0.7281, 0.7375], ["O", 0.2609, 0.8365, 0.8458], ["Pr", 0.0394, 0.6678, 0.6834], ["O", 0.464, 0.3009, 0.9119], ["Al", 0.1228, 0.6129, 0.7548], ["Al", 0.7321, 0.7955, 0.7208], ["O", 0.6518, 0.8535, 0.65], ["O", 0.1664, 0.6706, 0.7923], ["O", 0.5171, 0.3657, 0.7008], ["O", 0.8389, 0.2015, 0.9618], ["O", 0.9751, 0.2086, 0.7495], ["Al", 0.3436, 0.3566, 0.7733], ["Al", 0.4115, 0.672, 0.8755], ["Al", 0.9385, 0.3295, 0.73], ["O", 0.5228, 0.499, 0.9631], ["O", 0.2566, 0.6579, 0.8956], ["O", 0.9508, 0.4495, 0.7594], ["O", 0.5111, 0.4989, 0.6509], ["O", 0.0214, 0.701, 0.9147], ["O", 0.8232, 0.7589, 0.752], ["Al", 0.5631, 0.1547, 0.7812], ["O", 0.2898, 0.2721, 0.7374], ["Pr", 0.7743, 0.7886, 0.9297], ["O", 0.3356, 0.17, 0.6482], ["Pr", 0.6962, 0.4775, 0.7398], ["Pr", 0.4129, 0.8618, 0.9338], ["Pr", 0.1951, 0.0517, 0.812], ["O", 0.1843, 0.8598, 0.6496], ["O", 0.4241, 0.3184, 0.8041], ["O", 0.3157, 0.0395, 0.7029], ["O", 0.9791, 0.9942, 0.6501]]}, "structure_after_r2scan": {"lattice_angstrom": [[9.228, 5.328, 0.0], [-9.228, 5.328, 0.0], [0.0, 0.0, 44.691]], "sites_fractional": [["Si", 0.9929, 0.4943, 0.6121], ["Si", 0.1656, 0.8345, 0.6125], ["Si", 0.9957, 0.9975, 0.614], ["Si", 0.165, 0.3325, 0.6124], ["Si", 0.3325, 0.6651, 0.6147], ["Si", 0.331, 0.1685, 0.6122], ["Si", 0.5005, 0.4986, 0.6141], ["Si", 0.6646, 0.8356, 0.6138], ["Si", 0.4951, 0.9993, 0.6114], ["Si", 0.6663, 0.3322, 0.6138], ["Si", 0.8301, 0.6624, 0.6146], ["Si", 0.835, 0.1662, 0.6146], ["C", 0.1645, 0.6646, 0.6006], ["C", 0.3309, 0.0006, 0.598], ["C", 0.1631, 0.1645, 0.5989], ["C", 0.3343, 0.5007, 0.5999], ["C", 0.4965, 0.8324, 0.599], ["C", 0.5005, 0.3333, 0.5992], ["C", 0.666, 0.668, 0.6004], ["C", 0.8314, 0.0003, 0.5995], ["C", 0.6668, 0.1653, 0.6005], ["C", 0.8297, 0.4983, 0.5984], ["C", 0.9971, 0.8309, 0.6002], ["C", 0.9974, 0.3309, 0.5987], ["Si", 0.1664, 0.6661, 0.5574], ["Si", 0.3326, 0.0, 0.5563], ["Si", 0.1657, 0.1659, 0.557], ["Si", 0.334, 0.5006, 0.5573], ["Si", 0.4992, 0.8326, 0.5569], ["Si", 0.5005, 0.3337, 0.557], ["Si", 0.6667, 0.6669, 0.5576], ["Si", 0.833, 0.0005, 0.5572], ["Si", 0.6673, 0.1666, 0.5573], ["Si", 0.8322, 0.4997, 0.5568], ["Si", 0.9991, 0.8326, 0.5574], ["Si", 0.999, 0.3321, 0.5568], ["C", 0.1667, 0.5, 0.5429], ["C", 0.3333, 0.8333, 0.5429], ["C", 0.1667, 1.0, 0.5429], ["C", 0.3333, 0.3333, 0.5429], ["C", 0.5, 0.6667, 0.5429], ["C", 0.5, 0.1667, 0.5429], ["C", 0.6667, 0.5, 0.5429], ["C", 0.8333, 0.8333, 0.5429], ["C", 0.6667, 1.0, 0.5429], ["C", 0.8333, 0.3333, 0.5429], ["C", 0.0, 0.6667, 0.5429], ["C", 0.0, 0.1667, 0.5429], ["Si", 0.1667, 0.5, 0.5005], ["Si", 0.3333, 0.8333, 0.5005], ["Si", 0.1667, 1.0, 0.5005], ["Si", 0.3333, 0.3333, 0.5005], ["Si", 0.5, 0.6667, 0.5005], ["Si", 0.5, 0.1667, 0.5005], ["Si", 0.6667, 0.5, 0.5005], ["Si", 0.8333, 0.8333, 0.5005], ["Si", 0.6667, 1.0, 0.5005], ["Si", 0.8333, 0.3333, 0.5005], ["Si", 0.0, 0.6667, 0.5005], ["Si", 0.0, 0.1667, 0.5005], ["C", 0.1667, 0.6667, 0.4864], ["C", 0.3333, 0.0, 0.4864], ["C", 0.1667, 0.1667, 0.4864], ["C", 0.3333, 0.5, 0.4864], ["C", 0.5, 0.8333, 0.4864], ["C", 0.5, 0.3333, 0.4864], ["C", 0.6667, 0.6667, 0.4864], ["C", 0.8333, 0.0, 0.4864], ["C", 0.6667, 0.1667, 0.4864], ["C", 0.8333, 0.5, 0.4864], ["C", 0.0, 0.8333, 0.4864], ["C", 0.0, 0.3333, 0.4864], ["Si", 0.1667, 0.6667, 0.4442], ["Si", 0.3333, 0.0, 0.4442], ["Si", 0.1667, 0.1667, 0.4442], ["Si", 0.3333, 0.5, 0.4442], ["Si", 0.5, 0.8333, 0.4442], ["Si", 0.5, 0.3333, 0.4442], ["Si", 0.6667, 0.6667, 0.4442], ["Si", 0.8333, 0.0, 0.4442], ["Si", 0.6667, 0.1667, 0.4442], ["Si", 0.8333, 0.5, 0.4442], ["Si", 0.0, 0.8333, 0.4442], ["Si", 0.0, 0.3333, 0.4442], ["C", 1.0, 0.5, 0.4302], ["C", 0.1667, 0.8333, 0.4302], ["C", 0.0, 0.0, 0.4302], ["C", 0.1667, 0.3333, 0.4302], ["C", 0.3333, 0.6667, 0.4302], ["C", 0.3333, 0.1667, 0.4302], ["C", 0.5, 0.5, 0.4302], ["C", 0.6667, 0.8333, 0.4302], ["C", 0.5, 1.0, 0.4302], ["C", 0.6667, 0.3333, 0.4302], ["C", 0.8333, 0.6667, 0.4302], ["C", 0.8333, 0.1667, 0.4302], ["Si", 1.0, 0.5, 0.3878], ["Si", 0.1667, 0.8333, 0.3878], ["Si", 0.0, 0.0, 0.3878], ["Si", 0.1667, 0.3333, 0.3878], ["Si", 0.3333, 0.6667, 0.3878], ["Si", 0.3333, 0.1667, 0.3878], ["Si", 0.5, 0.5, 0.3878], ["Si", 0.6667, 0.8333, 0.3878], ["Si", 0.5, 1.0, 0.3878], ["Si", 0.6667, 0.3333, 0.3878], ["Si", 0.8333, 0.6667, 0.3878], ["Si", 0.8333, 0.1667, 0.3878], ["C", 0.1667, 0.6667, 0.3737], ["C", 0.3333, 0.0, 0.3737], ["C", 0.1667, 0.1667, 0.3737], ["C", 0.3333, 0.5, 0.3737], ["C", 0.5, 0.8333, 0.3737], ["C", 0.5, 0.3333, 0.3737], ["C", 0.6667, 0.6667, 0.3737], ["C", 0.8333, 0.0, 0.3737], ["C", 0.6667, 0.1667, 0.3737], ["C", 0.8333, 0.5, 0.3737], ["C", 0.0, 0.8333, 0.3737], ["C", 0.0, 0.3333, 0.3737], ["H", 0.1667, 0.6667, 0.3498], ["H", 0.3333, 0.0, 0.3498], ["H", 0.1667, 0.1667, 0.3498], ["H", 0.3333, 0.5, 0.3498], ["H", 0.5, 0.8333, 0.3498], ["H", 0.5, 0.3333, 0.3498], ["H", 0.6667, 0.6667, 0.3498], ["H", 0.8333, 0.0, 0.3498], ["H", 0.6667, 0.1667, 0.3498], ["H", 0.8333, 0.5, 0.3498], ["H", 0.0, 0.8333, 0.3498], ["H", 0.0, 0.3333, 0.3498], ["Si", 0.003, 0.5012, 0.0019], ["Si", 0.173, 0.8356, 0.002], ["Si", 0.0001, 0.9957, 0.9962], ["Si", 0.1691, 0.3299, 0.9983], ["Si", 0.3298, 0.6612, 0.9994], ["Si", 0.3315, 0.1654, 0.001], ["Si", 0.504, 0.5022, 0.9994], ["Si", 0.6615, 0.8351, 0.9986], ["Si", 0.5071, 0.0082, 0.0006], ["Si", 0.6677, 0.3316, 0.001], ["Si", 0.8362, 0.6672, 0.0022], ["Si", 0.8369, 0.1715, 0.998], ["C", 0.1683, 0.6669, 0.0154], ["C", 0.3373, 0.0028, 0.0144], ["C", 0.1641, 0.1624, 0.0132], ["C", 0.3355, 0.4977, 0.0132], ["C", 0.497, 0.8339, 0.0134], ["C", 0.5012, 0.3335, 0.014], ["C", 0.6687, 0.67, 0.0133], ["C", 0.8344, 0.0012, 0.0111], ["C", 0.6727, 0.1701, 0.0148], ["C", 0.8329, 0.4983, 0.0146], ["C", 0.0033, 0.8346, 0.0143], ["C", 0.0039, 0.3339, 0.0133], ["Si", 0.1672, 0.6666, 0.0569], ["Si", 0.3339, 0.0003, 0.0566], ["Si", 0.1653, 0.1653, 0.0557], ["Si", 0.3336, 0.4993, 0.0558], ["Si", 0.4992, 0.8333, 0.0559], ["Si", 0.5, 0.3333, 0.0564], ["Si", 0.6666, 0.6675, 0.0561], ["Si", 0.8339, 0.0005, 0.055], ["Si", 0.6681, 0.1672, 0.0566], ["Si", 0.8329, 0.4991, 0.0568], ["Si", 0.0007, 0.8343, 0.0564], ["Si", 0.0007, 0.333, 0.0559], ["C", 0.1667, 0.5, 0.0703], ["C", 0.3333, 0.8333, 0.0703], ["C", 0.1667, 1.0, 0.0703], ["C", 0.3333, 0.3333, 0.0703], ["C", 0.5, 0.6667, 0.0703], ["C", 0.5, 0.1667, 0.0703], ["C", 0.6667, 0.5, 0.0703], ["C", 0.8333, 0.8333, 0.0703], ["C", 0.6667, 1.0, 0.0703], ["C", 0.8333, 0.3333, 0.0703], ["C", 0.0, 0.6667, 0.0703], ["C", 0.0, 0.1667, 0.0703], ["Si", 0.1667, 0.5, 0.1127], ["Si", 0.3333, 0.8333, 0.1127], ["Si", 0.1667, 1.0, 0.1127], ["Si", 0.3333, 0.3333, 0.1127], ["Si", 0.5, 0.6667, 0.1127], ["Si", 0.5, 0.1667, 0.1127], ["Si", 0.6667, 0.5, 0.1127], ["Si", 0.8333, 0.8333, 0.1127], ["Si", 0.6667, 1.0, 0.1127], ["Si", 0.8333, 0.3333, 0.1127], ["Si", 0.0, 0.6667, 0.1127], ["Si", 0.0, 0.1667, 0.1127], ["C", 0.1667, 0.6667, 0.1268], ["C", 0.3333, 0.0, 0.1268], ["C", 0.1667, 0.1667, 0.1268], ["C", 0.3333, 0.5, 0.1268], ["C", 0.5, 0.8333, 0.1268], ["C", 0.5, 0.3333, 0.1268], ["C", 0.6667, 0.6667, 0.1268], ["C", 0.8333, 0.0, 0.1268], ["C", 0.6667, 0.1667, 0.1268], ["C", 0.8333, 0.5, 0.1268], ["C", 0.0, 0.8333, 0.1268], ["C", 0.0, 0.3333, 0.1268], ["Si", 0.1667, 0.6667, 0.169], ["Si", 0.3333, 0.0, 0.169], ["Si", 0.1667, 0.1667, 0.169], ["Si", 0.3333, 0.5, 0.169], ["Si", 0.5, 0.8333, 0.169], ["Si", 0.5, 0.3333, 0.169], ["Si", 0.6667, 0.6667, 0.169], ["Si", 0.8333, 0.0, 0.169], ["Si", 0.6667, 0.1667, 0.169], ["Si", 0.8333, 0.5, 0.169], ["Si", 0.0, 0.8333, 0.169], ["Si", 0.0, 0.3333, 0.169], ["C", 1.0, 0.5, 0.183], ["C", 0.1667, 0.8333, 0.183], ["C", 0.0, 0.0, 0.183], ["C", 0.1667, 0.3333, 0.183], ["C", 0.3333, 0.6667, 0.183], ["C", 0.3333, 0.1667, 0.183], ["C", 0.5, 0.5, 0.183], ["C", 0.6667, 0.8333, 0.183], ["C", 0.5, 1.0, 0.183], ["C", 0.6667, 0.3333, 0.183], ["C", 0.8333, 0.6667, 0.183], ["C", 0.8333, 0.1667, 0.183], ["Si", 1.0, 0.5, 0.2254], ["Si", 0.1667, 0.8333, 0.2254], ["Si", 0.0, 0.0, 0.2254], ["Si", 0.1667, 0.3333, 0.2254], ["Si", 0.3333, 0.6667, 0.2254], ["Si", 0.3333, 0.1667, 0.2254], ["Si", 0.5, 0.5, 0.2254], ["Si", 0.6667, 0.8333, 0.2254], ["Si", 0.5, 1.0, 0.2254], ["Si", 0.6667, 0.3333, 0.2254], ["Si", 0.8333, 0.6667, 0.2254], ["Si", 0.8333, 0.1667, 0.2254], ["C", 0.1667, 0.6667, 0.2395], ["C", 0.3333, 0.0, 0.2395], ["C", 0.1667, 0.1667, 0.2395], ["C", 0.3333, 0.5, 0.2395], ["C", 0.5, 0.8333, 0.2395], ["C", 0.5, 0.3333, 0.2395], ["C", 0.6667, 0.6667, 0.2395], ["C", 0.8333, 0.0, 0.2395], ["C", 0.6667, 0.1667, 0.2395], ["C", 0.8333, 0.5, 0.2395], ["C", 0.0, 0.8333, 0.2395], ["C", 0.0, 0.3333, 0.2395], ["H", 0.1667, 0.6667, 0.2634], ["H", 0.3333, 0.0, 0.2634], ["H", 0.1667, 0.1667, 0.2634], ["H", 0.3333, 0.5, 0.2634], ["H", 0.5, 0.8333, 0.2634], ["H", 0.5, 0.3333, 0.2634], ["H", 0.6667, 0.6667, 0.2634], ["H", 0.8333, 0.0, 0.2634], ["H", 0.6667, 0.1667, 0.2634], ["H", 0.8333, 0.5, 0.2634], ["H", 0.0, 0.8333, 0.2634], ["H", 0.0, 0.3333, 0.2634], ["O", 0.0746, 0.9951, 0.7558], ["O", 0.3288, 0.6022, 0.8397], ["Al", 0.933, 0.09, 0.8699], ["Al", 0.3268, 0.0132, 0.6652], ["O", 0.8296, 0.3598, 0.9139], ["Al", 0.1492, 0.729, 0.8816], ["O", 0.7083, 0.5512, 0.9011], ["Pr", 0.2231, 0.3375, 0.8441], ["O", 0.6849, 0.2903, 0.8021], ["O", 0.0108, 0.0673, 0.8378], ["O", 0.4194, 0.4906, 0.8816], ["Al", 0.0844, 0.1402, 0.7358], ["O", 0.7456, 0.8684, 0.7995], ["O", 0.6775, 0.3356, 0.6509], ["O", 0.4316, 0.7565, 0.7894], ["O", 0.1652, 0.3173, 0.962], ["O", 0.1629, 0.334, 0.6481], ["O", 0.5873, 0.7798, 0.7452], ["O", 0.4554, 0.5052, 0.764], ["Al", 0.0051, 0.8128, 0.7569], ["O", 0.9799, 0.7859, 0.7969], ["O", 0.2696, 0.1273, 0.8609], ["O", 0.1764, 0.8296, 0.9647], ["O", 0.972, 0.4775, 0.6482], ["O", 0.2506, 0.576, 0.7391], ["Al", 0.6678, 0.0201, 0.7204], ["O", 0.0803, 0.2269, 0.8913], ["Al", 0.9218, 0.075, 0.6753], ["Al", 0.8562, 0.5205, 0.8965], ["Pr", 0.907, 0.1497, 0.8015], ["O", 0.5851, 0.3496, 0.856], ["O", 0.6608, 0.6199, 0.7023], ["O", 0.8224, 0.6416, 0.6512], ["Al", 0.0168, 0.6793, 0.9522], ["O", 0.6483, 0.0433, 0.7651], ["O", 0.5074, 0.2057, 0.7517], ["O", 0.7977, 0.9599, 0.7076], ["Al", 0.3954, 0.1849, 0.7209], ["Al", 0.7931, 0.7351, 0.7936], ["O", 0.6403, 0.827, 0.9622], ["O", 0.767, 0.0762, 0.8563], ["Pr", 0.9283, 0.5012, 0.8163], ["Al", 0.5915, 0.3772, 0.8175], ["O", 0.9724, 0.5875, 0.8646], ["Al", 0.2969, 0.7217, 0.8178], ["Al", 0.7036, 0.2053, 0.9388], ["O", 0.7611, 0.2051, 0.7104], ["O", 0.3481, 0.6795, 0.6522], ["Al", 0.4979, 0.3297, 0.9498], ["Pr", 0.4446, 0.0712, 0.8637], ["Al", 0.6097, 0.8725, 0.7793], ["Pr", 0.074, 0.4004, 0.9274], ["Pr", 0.3008, 0.4055, 0.6866], ["Pr", 0.1907, 0.0912, 0.9191], ["Al", 0.6581, 0.4903, 0.6729], ["Al", 0.8376, 0.3362, 0.6747], ["Al", 0.4117, 0.6381, 0.7575], ["O", 0.0755, 0.1729, 0.6981], ["Al", 0.5381, 0.4231, 0.8863], ["O", 0.798, 0.4718, 0.6962], ["Al", 0.499, 0.8455, 0.6657], ["O", 0.312, 0.6464, 0.9634], ["O", 0.4718, 0.9868, 0.649], ["O", 0.5287, 0.8005, 0.8904], ["O", 0.1657, 0.2427, 0.7938], ["O", 0.8551, 0.6673, 0.9653], ["O", 0.0131, 0.3492, 0.8299], ["O", 0.3406, 0.176, 0.9639], ["O", 1.0, 0.9781, 0.9593], ["O", 0.6152, 0.0708, 0.9093], ["O", 0.5134, 0.899, 0.7021], ["Al", 0.6803, 0.9748, 0.8881], ["O", 0.5274, 0.0371, 0.9645], ["O", 0.7099, 0.5542, 0.8045], ["O", 0.0056, 0.5189, 0.9651], ["O", 0.2611, 0.9107, 0.901], ["O", 0.845, 0.1743, 0.6534], ["O", 0.8347, 0.9559, 0.8979], ["O", 0.0136, 0.4234, 0.6996], ["O", 0.6524, 0.32, 0.9627], ["O", 0.422, 0.0293, 0.8089], ["O", 0.0687, 0.7177, 0.7369], ["O", 0.2525, 0.8104, 0.8468], ["Pr", 0.0331, 0.6572, 0.6834], ["O", 0.4538, 0.2789, 0.9125], ["Al", 0.1106, 0.5945, 0.7549], ["Al", 0.7192, 0.7776, 0.7213], ["O", 0.6526, 0.8525, 0.65], ["O", 0.1501, 0.6435, 0.7929], ["O", 0.5041, 0.346, 0.7009], ["O", 0.8362, 0.1953, 0.9613], ["O", 0.9697, 0.201, 0.7503], ["Al", 0.3321, 0.33, 0.7745], ["Al", 0.3864, 0.636, 0.8768], ["Al", 0.927, 0.3173, 0.7306], ["O", 0.5211, 0.4947, 0.9626], ["O", 0.2336, 0.6253, 0.8971], ["O", 0.9311, 0.4386, 0.7589], ["O", 0.5079, 0.4895, 0.6508], ["O", 0.0044, 0.6801, 0.9141], ["O", 0.8121, 0.7348, 0.7517], ["Al", 0.5542, 0.1342, 0.7822], ["O", 0.2797, 0.2483, 0.7382], ["Pr", 0.7599, 0.7631, 0.931], ["O", 0.3315, 0.1612, 0.6484], ["Pr", 0.6811, 0.4616, 0.7399], ["Pr", 0.4011, 0.8435, 0.9335], ["Pr", 0.1845, 0.0256, 0.8122], ["O", 0.1791, 0.8495, 0.6498], ["O", 0.414, 0.2967, 0.8053], ["O", 0.308, 0.0224, 0.7029], ["O", 0.9763, 0.9899, 0.6499]]}, "definitions": "The barrier for holes is the channel's valence edge less the insulator's, and that for electrons is the insulator's conduction edge less the channel's. By our own rule, the glass's valence edge passes over one filled level for every 20 anions, which in oxides usually puts it 0.2 to 0.7 eV under the highest, and with nitrogen can put it further. Its conduction edge passes over up to as many empty levels that are spread over fewer than ten atoms.", "run_times": ["r²SCAN and HSE06 on the channel's crystal in our DFT code (8 atoms): 8 s on 16 vCPUs (Intel Xeon).", "melt, quench and vibrations of the glass with PET-MAD, 6 runs (110 atoms): 1,862 to 3,387 s each on 4 vCPUs (AMD EPYC).", "r²SCAN relaxation of the glass in our DFT code, 6 runs (110 atoms): 155 to 462 s each on 16 vCPUs (AMD EPYC, Intel Xeon).", "levels of the glass in our DFT code, once with HSE06 and twice with dielectric-dependent PBE0, 6 runs (110 atoms): 169 to 486 s each on 16 vCPUs (AMD EPYC, Intel Xeon).", "melt and quench of the insulator on the channel with PET-MAD, 10 runs (280 atoms): 655 to 1,604 s each on 16 vCPUs (AMD EPYC, Intel Xeon).", "r²SCAN relaxation of the stack in our DFT code, 10 runs (376 atoms): 203 to 529 s each on 16 vCPUs (Intel Xeon)."]}